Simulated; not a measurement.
{"formula": "FeSn2(CN)6", "space_group": "P-3", "property": "Seebeck coefficient against doping and temperature", "of": {"carriers": "electrons"}, "method": {"name": "Boltzmann equation at a constant relaxation time, on HSE06's bands with spin–orbit coupling, as our own script fitted them to its levels and r²SCAN's", "program": "The DFT code and BoltzTraP2 26.3.1", "known_error": "In our only tests with gaps over 1 eV in r²SCAN, on three oxides and TiCoSb, whose gaps reach 2.2 eV, it fell short of all 14 measured coefficients, typically by a third."}, "notes": ["BoltzTraP2 interpolated the bands from 174 k-points that symmetry leaves distinct, and misses further points near the edges by about 2 meV.", "Each mass is that of one parabolic band with as many electrons and the same conductivity or Seebeck coefficient.", "The values without an axis are for grains of all orientations side by side.", "While one sign of carrier conducts, the coefficient depends on how the relaxation time changes with energy, and not on its length. The second set of values has scattering in proportion to the density of states, which in doped crystals missed measurements by more, nearly always falling short, and sometimes had the wrong sign.", "Doping only moves the Fermi level in the static crystal's bands, which is crude at 10²¹ per cm³. Phonon drag and polarons are left out, and whether the crystal can be so doped or so heated isn't calculated.", "The remaining notes are on the crystal's structure and ground state.", "The gap in r²SCAN+rVV10 is typically 20 to 30% too narrow, by our tests."], "caution": "Some of these results are doubtful; see the notes after them.", "structure": {"cell": {"a": 7.132, "c": 5.217}, "sites": [["Fe", "1a", 0, 0, 0], ["Sn", "2d", "1/3", "2/3", 0.4143], ["C", "6g", 0.0775, 0.2459, 0.8002], ["N", "6g", 0.1217, 0.4038, 0.6859]], "relaxed_in": "r²SCAN+rVV10", "starting_structure": "a calculated one from the Materials Project"}, "values": {"net_doping_per_cm3": [1e+18, 1e+19, 1e+20, 1e+21], "seebeck_coefficient_microvolt_per_K": {"300 K": [-681, -482, -286, -106], "600 K": [-758, -560, -362, -172], "900 K": [-802, -604, -406, -212]}, "seebeck_coefficient_with_scattering_by_density_of_states_microvolt_per_K": {"300 K": [-635, -438, -243, -84], "600 K": [-722, -524, -327, -142], "900 K": [-770, -572, -374, -183]}, "seebeck_coefficient_by_axis_microvolt_per_K": {"a": {"300 K": [-679, -481, -284, -105], "600 K": [-760, -562, -364, -175], "900 K": [-806, -608, -410, -216]}, "c": {"300 K": [-685, -487, -291, -110], "600 K": [-753, -555, -357, -162], "900 K": [-790, -592, -394, -198]}}, "conductivity_over_relaxation_time_1e18_per_ohm_m_s": {"300 K": [0.013, 0.13, 1.2, 11], "600 K": [0.01, 0.1, 1.0, 9.5], "900 K": [0.0091, 0.091, 0.9, 8.6]}, "conductivity_over_relaxation_time_by_axis_1e18_per_ohm_m_s": {"a": {"300 K": [0.014, 0.14, 1.4, 12], "600 K": [0.012, 0.12, 1.2, 11], "900 K": [0.01, 0.1, 1.0, 9.8]}, "c": {"300 K": [0.0094, 0.094, 0.94, 8.5], "600 K": [0.0079, 0.079, 0.78, 7.2], "900 K": [0.0066, 0.066, 0.66, 6.1]}}, "fermi_level_above_the_conduction_band_bottom_eV": {"300 K": [-0.15, -0.08, -0.02, 0.06], "600 K": [-0.34, -0.22, -0.1, 0.04], "900 K": [-0.56, -0.38, -0.2, 0.0]}, "conductivity_mass_in_electron_masses": {"300 K": [2.2, 2.3, 2.3, 2.6], "600 K": [2.7, 2.7, 2.7, 3.0], "900 K": [3.1, 3.1, 3.1, 3.3]}, "seebeck_mass_in_electron_masses": {"300 K": [4.3, 4.3, 4.2, 3.9], "600 K": [3.9, 3.9, 3.9, 3.7], "900 K": [3.6, 3.6, 3.6, 3.5]}, "highest_power_factor_over_relaxation_time_1e10_W_per_m_K2_s": {"300 K": 14, "600 K": 28, "900 K": 38}, "doping_at_that_power_factor_per_cm3": {"300 K": 4e+20, "600 K": 1e+21, "900 K": 1e+21}, "seebeck_coefficient_at_that_power_factor_microvolt_per_K": {"300 K": -165, "600 K": -172, "900 K": -212}, "gap_of_these_bands_eV": 4.71}, "ground_state": {"method": "r²SCAN+rVV10", "program": "dft", "energy_above_hull_meV_per_atom": 249, "magnetic_order": "none"}, "notes_on_the_results": {"notes": ["The bands are r²SCAN's, corrected by a fit to HSE06's own levels at 58 k-points. Near the edges the fit misses a point that is left out of it by about 12 meV, on average.", "The bands have a gap of 4.71 eV, against a gap of 3.74 eV in r²SCAN with spin–orbit coupling.", "Within 0.3 eV of their bottom, the conduction bands have minima at M (3 valleys), at a point near k = (0.33, 0.33, 0.06) (2 valleys, 0.14 eV higher) and at a point near k = (0.33, 0.33, 0.1) (2 valleys, 0.28 eV higher). Here k is in the reciprocal axes of the conventional cell. Near the valence band's top the fit misses one of HSE06's own levels by 51 meV. Valleys with a barrier of under 15 meV between them count as one.", "The highest power factor is sought among the dopings of 10¹⁷ to 10²¹ per cm³ that give the coefficient the carriers' own sign, and leave the Fermi level within 0.5 eV of the gap. At 600 and 900 K it is still rising at one of those limits."]}, "run_times": {"this_property": ["r²SCAN single point, 2 runs (15 atoms): 7 s (48 k-points) and 16 s (162 k-points) on 4 vCPUs (Intel Xeon).", "r²SCAN single point with band energies, 2 runs (15 atoms, 48 k-points, bands at 69 k-points): 9 s each on 4 vCPUs.", "r²SCAN+SOC single point with band energies, 5 runs (15 atoms, 48 k-points): from 10 s (bands at 6 k-points) to 23 s (bands at 81 k-points) on 16 vCPUs (AMD EPYC), summing to 85 s.", "Gaussian-process model of a hybrid's correction to the bands, 4 runs: 1 to 2 s each on 4 vCPUs (AMD EPYC), summing to 6 s.", "HSE06+SOC single point with band energies, 3 runs (15 atoms, 18 k-points, light settings): from 2.4 min (bands at 16 k-points) to 3.1 min (bands at 20 k-points) on 16 vCPUs (AMD EPYC), summing to 8.1 min.", "BoltzTraP2, band interpolation and Boltzmann transport (15 atoms, 11 bands, 174 irreducible k-points): 5 s on 4 vCPUs (AMD EPYC).", "BoltzTraP2, band interpolation and search for valleys (15 atoms, 11 bands, 174 irreducible k-points): 2 s on 4 vCPUs (AMD EPYC).", "Together these used 2.6 vCPU-hours."]}}